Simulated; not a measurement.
{"formula": "LiTaO3", "space_group": "Cmcm", "property": "band gap", "method": {"name": "HSE06, without phonons or spin–orbit coupling, but for the values that name the coupling", "program": "dft"}, "notes": ["HSE06's band edges were sought on its k-mesh, at points where the ground state's bands lie at or near their edges, and where its own levels pointed to a narrower gap. So a place that symmetry doesn't fix is usually taken from those bands, and is only rough.", "The change that spin–orbit coupling makes to the gap is from HSE06 made self-consistent with it.", "Coordinates of k are in the reciprocal axes of the conventional cell."], "structure": {"cell": {"a": 7.47, "b": 7.589, "c": 7.639}, "sites": [["Li", "4c", 0, 0.0142, 0.25], ["Li", "4c", 0, 0.4582, 0.25], ["Ta", "8d", 0.25, 0.25, 0], ["O", "8e", 0.3195, 0, 0], ["O", "8f", 0, 0.1841, 0.5613], ["O", "8g", 0.1832, 0.2344, 0.25]], "relaxed_in": "r²SCAN", "starting_structure": "a guess, made by putting other elements into another crystal's structure, and relaxing or resizing it with learned potentials"}, "values": {"band_gap_eV": 4.16, "gap_type": "indirect, but nearly direct", "valence_top_at": "near k = (0.25, 0, 0)", "conduction_bottom_at": "Γ", "least_direct_gap_eV": 4.18, "least_direct_gap_at": "near k = (0.21, 0, 0)", "band_gap_with_spin_orbit_eV": 4.12, "gap_type_with_spin_orbit": "indirect", "least_direct_gap_with_spin_orbit_eV": 4.16}, "measured": ["Measured on LiTaO3 (R3c): band gap 4.7 eV.", "Measured on LiTaO3 (R3c): band gap 4.5 eV (UV absorption edge).", "Measured on LiTaO3 (R3c): smallest direct gap 4.9 eV (298 K)."], "ground_state": {"method": "r²SCAN", "program": "dft", "energy_above_hull_meV_per_atom": 51, "band_gap_eV": 3.18, "band_gap_with_spin_orbit_eV": 3.13, "magnetic_order": "none"}, "notes_on_the_results": {"notes": ["At their nearest, the two edges' k-points lie 0.21 Å⁻¹ apart.", "The remaining notes are on the crystal's structure and ground state.", "The crystal lies 51 meV per atom above another structure of this formula, a measured one (COD 2101846) in space group R3c."], "on_the_method": {"known_error": "In our tests on 35 oxides of early transition metals to which it gave over 4 eV, HSE06's gap was always wider than the measured one, mostly an edge of absorption, by 1.0 eV on average."}}, "run_times": {"this_property": ["HSE06 single point with band energies, 2 runs (20 atoms, 32 k-points): 19 s (bands at 3 k-points) and 23 s (bands at 2 k-points) on 16 vCPUs (AMD EPYC).", "HSE06+SOC single point with band energies (20 atoms, 32 k-points, bands at 2 k-points): 2.8 min on 16 vCPUs (AMD EPYC).", "Together these used 57 vCPU-minutes."]}}